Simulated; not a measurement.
{"formula": "K2HAt", "space_group": "Pnma", "property": "electric field gradients and quadrupole couplings", "method": {"name": "r²SCAN+rVV10", "program": "dft", "known_error": "In our tests on 74 crystals, 83 quadrupole couplings of various elements lay typically 10% from the measured ones, and within 25% four times in five, though small ones can be far off."}, "notes": ["The gradients are for atoms at rest. Vzz is the tensor's principal value of largest size. A coupling is the size of eQVzz/h, for the isotope's tabulated quadrupole moment Q (Stone, IAEA, INDC(NDS)-0833, 2021). A site's number counts its element's sites in the structure's order.", "Spin–orbit coupling is left out, which can move the gradients at and beside At. In our tests it moved some heavy elements' by next to nothing, and Bi's in Bi₂Se₃ by over half.", "We haven't compared a gradient at At with measurement, so the known error doesn't cover it.", "Our tests had no ²H.", "The remaining notes are on the crystal's structure and ground state.", "Nearly all the compounds of At from which the hull is built are copies of like elements' compounds, so a missing competing phase is likelier than usual.", "Spin–orbit coupling, left out unless a result names it, is strong in At. In our r²SCAN tests it raised four astatides' formation energies by 0.2 eV per At atom, lowered KAtF₄'s by as much, and narrowed the astatides' gaps by up to 0.9 eV.", "The gap in r²SCAN+rVV10 is typically 20 to 30% too narrow, by our tests.", "With spin–orbit coupling a gap in r²SCAN+rVV10 is usually too narrow, so it needn't be nearer the real one than the gap without."], "values": {"sites": {"K1": {"Vzz_1e21_V_per_m2": -2.79, "asymmetry": 0.06, "Vzz_axis": "towards a neighbouring H", "isotope": "39K", "quadrupole_coupling_size_MHz": 4.06, "highest_NQR_line_MHz": 2.03}, "K2": {"Vzz_1e21_V_per_m2": -1.75, "asymmetry": 0.54, "Vzz_axis": "along b", "isotope": "39K", "quadrupole_coupling_size_MHz": 2.55, "highest_NQR_line_MHz": 1.34}, "H": {"Vzz_1e21_V_per_m2": 0.034, "asymmetry": 0.24, "isotope": "2H", "quadrupole_coupling_size_MHz": 0.0023, "highest_NQR_line_MHz": 0.0019}, "At": {"Vzz_1e21_V_per_m2": -5.38, "asymmetry": 0.37}}}, "structure": {"cell": {"a": 7.732, "b": 5.162, "c": 12.972}, "sites": [["K", "4c", 0.1337, 0.25, 0.229], ["K", "4c", 0.1506, 0.25, 0.5489], ["H", "4c", 0.423, 0.25, 0.1117], ["At", "4c", 0.1366, 0.25, 0.8708]], "relaxed_in": "r²SCAN+rVV10", "starting_structure": "a guess, made by putting other elements into another crystal's structure, with its cell estimated from like compounds, by learned potentials and a fit to DFT's volumes"}, "ground_state": {"method": "r²SCAN+rVV10", "program": "dft", "energy_above_hull_meV_per_atom": 19, "magnetic_order": "none"}, "run_times": {"this_property": ["r²SCAN+rVV10 single point with electric field gradients (16 atoms, 105 k-points): 18 s on 16 vCPUs (Intel Xeon)."]}}